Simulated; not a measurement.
{"formula": "Au8Zn", "space_group": "I4/mmm", "property": "orbital make-up of the electronic states", "method": {"name": "r²SCAN, with Löwdin's projections of the states", "program": "our DFT code", "known_error": "In our tests on 61 crystals, our DFT code and VASP agreed within 0.05 eV on a centre and 1 point on a share nine times in ten, but another choice of orbitals often changes a share by 10 to 60% of itself, and typically moves a centre by 0.1 eV, or by 0.3 for an early metal's d and 0.7 for a metal's p."}, "notes": ["Our DFT code projects the states on free atoms' orbitals, made orthogonal by Löwdin's method, and our own script averages over energy, so counts and shares are approximate.", "A shell's centre is the mean energy of the middle 80% of its filled states, over all its element's atoms, and its marks are the means around their 10% and 90% points. Its count includes its share of the bonds, so a formally empty shell has one too.", "In our tests against measurement (in arXiv:1505.05245 and arXiv:2007.11150), r²SCAN put the d states of Zn and Cd 1.6 to 3.2 eV too high.", "Energies are from the Fermi level, and states are counted down to −12 eV, or −17 for Zn 3d. A shell may have gaps between its marks, so its centre is a mean and needn't be a level. Weight in a distant band can pull a mark far out, and the centre too.", "Densities of states are of both spins, and are converged to about 5%, except beside narrow peaks and in dips. Those at the Fermi level are averaged over about 0.1 eV, so beside a steep edge they take in its tail.", "These states are calculated without spin–orbit coupling, which would split Au 5d."], "caution": "Some of these results are doubtful; see the notes after them.", "structure": {"cell": {"a": 8.802, "c": 3.988}, "sites": [["Au", "8h", 0.3384, 0.3384, 0], ["Au", "8i", 0.3302, 0, 0], ["Zn", "2a", 0, 0, 0]], "relaxed_in": "r²SCAN", "starting_structure": "a guess, made by putting other elements into a known structure and scaling its cell"}, "values": {"filled_shells": {"Au 5d": {"electrons_per_atom": 9.8, "centre_eV": -4.47, "lower_mark_eV": -6.5, "upper_mark_eV": -2.5}, "Zn 3d": {"electrons_per_atom": 10.0, "centre_eV": -7.81, "lower_mark_eV": -8.0, "upper_mark_eV": -6.8}}, "states_at_the_fermi_level_per_eV_per_atom": 0.31, "mean_states_per_eV_per_atom_in_ranges_from_the_fermi_level": {"−1.5 to 0 eV": 0.27, "−0.3 to 0 eV": 0.3, "0 to 0.3 eV": 0.28, "0 to 1.5 eV": 0.27}, "shares_at_the_fermi_level_percent": {"Au 5d": 28, "the rest": 72}, "states_at_the_fermi_level_per_eV_per_atom_of_its_element": {"Au 5d": 0.098, "Zn 3d": 0.004}}, "ground_state": {"method": "r²SCAN", "program": "our DFT code", "energy_above_hull_meV_per_atom": 8, "magnetic_order": "none"}, "notes_on_the_results": {"notes": ["Within 1.5 eV of the Fermi level the density of states, per eV and atom and averaged over about 0.1 eV, is highest (0.32) at −1.25 eV. Within 1.5 eV of the Fermi level it is lowest (0.18) at −0.65 eV.", "The rest of the states lies in shells that aren't named, such as most elements' outer s, or in no orbital, as between the atoms. At the Fermi level it is so large that the named shells are a poor description. Most metals' empty p shells aren't projected on, so their neighbours' counts and shares take in part of that weight."]}, "run_times": {"this_property": ["Our DFT code, r²SCAN single point with density of states (9 atoms, 10×10×10 k-mesh, 18×18×18 k-mesh for the density of states): 57 s on 16 vCPUs (Intel Xeon)."]}}